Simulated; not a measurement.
{"reaction": "GeH3(OEt) → GeH2 + EtOH", "what": "Reductive elimination of H–OEt from ethoxygermane, in the gas", "ligands": {"OEt": "ethoxo"}, "about": "Each species is calculated as one uncharged molecule in vacuum, in its lowest form found, whatever its form in a real solid, liquid or vapour. Molecules are chosen to fill series, and some have never been made.", "series": ["Reductive elimination of H–OEt from MH3(OEt), in the gas", "Reductive elimination of H–X from GeH3X, in the gas"], "method": {"program": "The DFT code, in Gaussian basis sets, with all electrons and scalar relativity (X2C).", "structures": "Shapes, conformers and spins were searched with the learned potential OrbMol-v2. The lowest few of each spin were then relaxed in PBE0-D3(BJ), which also gave the harmonic vibrations. That used x2c-TZVPPall on C and H, and the energies' basis on other atoms.", "energies": "Single points on those structures, each with a search for lower electronic states, in x2c-TZVPPall (quadruple zeta from K on) with added diffuse functions, and with no counterpoise correction. Open shells are unrestricted, and so is a singlet where that lowers it. Each species has the spin that is lowest in ωB97M-V, which is the main method. ωB97M(2) is a double hybrid.", "CCSD(T)": "On restricted Hartree–Fock orbitals, in x2c-TZVPPall, plus MP2's change on going to x2c-QZVPPall with added diffuse functions. Hf to Hg instead have cc-pwCVTZ-PP and cc-pwCVQZ-PP, with core potentials. The valence is correlated, with any shells just under it, and the rest is frozen. It isn't extrapolated to a complete basis.", "thermal_terms": "An ideal gas at 1 bar, of rigid rotors with PBE0-D3(BJ)'s unscaled harmonic vibrations. The entropy of modes under about 100 cm⁻¹ is damped by Grimme's formula. Only one conformer counts, so entropies and free energies of floppy molecules are rough. All the methods share these terms, and the spin–orbit shift.", "charges_and_bond_orders": "Intrinsic charges and spin populations come from the DFT code's own form of intrinsic atomic orbitals, and bond orders are Wiberg–Mayer indices in similar orbitals.", "spin_orbit_coupling": "Only degenerate radicals' first-order lowering is counted, from their PBE0 orbitals, or for a free atom from the DFT code's built-in PBE atom."}, "check_against_measurements": "This reaction counts as unchecked, as the check had too few cases like it. On 16 measured enthalpies of reductive elimination (of H2, CH4, SiH4 or a halogen, mostly from groups 13 and 14), ωB97M-V is off by a mean of 11 kJ/mol (3.7%), and passes the marks that were set beforehand.", "check_of_the_search": "Of 139 random reactions that were searched again, with 2.5 times the effort and other random starts, 0 of 263 species and 2 of 32 saddles came out over 4 kJ/mol lower. The largest fall in a barrier was 41 kJ/mol (13%). The reaction enthalpies moved by a mean of 0.1 kJ/mol (0.04%). That leaves out 1 whose repeat hadn't ended.", "products_less_reactants": {"enthalpy_at_298_K_kJ_per_mol": {"ωB97M-V": 164.0, "PBE0-D3(BJ)": 174.2, "r²SCAN-D4": 187.8, "ωB97M(2)": 177.8, "CCSD(T)": 171.5}, "agreement": "The 5 values agree on its sign. They span 24 kJ/mol, or 14% of ωB97M-V's.", "its_parts_kJ_per_mol": {"ωB97M-V electronic energy": 166.6, "spin–orbit shift": 0.0, "PBE0-D3(BJ) zero-point energy": -6.6, "heating to 298 K": 4.0}, "PBE0-D3(BJ)_entropy_at_298_K_J_per_mol_K": 155, "ωB97M-V_Gibbs_energy_at_1_bar_kJ_per_mol": {"298 K": 118, "500 K": 85, "700 K": 53}, "D3(BJ)_dispersion's_part_of_PBE0's_value_kJ_per_mol": 6.1}, "barrier": {"path": "One step, in the reactant's spin, in which a hydrogen moves from the centre to the ligand, which leaves. No other mechanism was searched, and one may be faster.", "search": "It's the lowest found in 24 tries with the learned potential OrbMol-v2, refined in PBE0-D3(BJ). It was followed downhill to both sides in PBE0-D3(BJ) too.", "check_against_measurements": "This reaction counts as unchecked, as the check had too few cases like it. A check on 9 measured activation energies (of β-hydride elimination from alkyls of B, Al and Ga, and of the decay of SiH4, Si2H6 and GeH4) missed its marks, as only 5 gave a saddle in PBE0. With ωB97M-V added for such saddles, 9 of the same cases give one, and ωB97M-V is off by a mean of 10 kJ/mol (6.3%), and most on Si2H6, whose saddle lies under its products. Its changes between like molecules are 83% off, and too few are clear for a verdict.", "from_the_separate_reactants_to_the_saddle_without_tunnelling": {"enthalpy_at_298_K_kJ_per_mol": {"ωB97M-V": 233.5, "PBE0-D3(BJ)": 223.4, "r²SCAN-D4": 214.1, "ωB97M(2)": 237.1, "CCSD(T)": 232.7}, "agreement": "The 5 values agree on its sign. They span 23 kJ/mol, or 10% of ωB97M-V's.", "its_parts_kJ_per_mol": {"ωB97M-V electronic energy": 241.7, "spin–orbit shift": 0.0, "PBE0-D3(BJ) zero-point energy": -7.9, "heating to 298 K": -0.2}, "PBE0-D3(BJ)_entropy_at_298_K_J_per_mol_K": 5, "ωB97M-V_Gibbs_energy_at_1_bar_kJ_per_mol": {"298 K": 232, "500 K": 231, "700 K": 230}, "D3(BJ)_dispersion's_part_of_PBE0's_value_kJ_per_mol": -0.3}, "saddle_in_PBE0-D3(BJ)": {"imaginary_wavenumber_cm⁻¹": 1473, "breaking": [{"bond": "Ge–H", "length_Å": 1.612, "order": 0.67}, {"bond": "Ge–O", "length_Å": 1.996, "order": 0.69}], "forming": [{"bond": "O–H", "length_Å": 1.381, "order": 0.27}], "moving_hydrogen's_intrinsic_charge_e": 0.19, "centre's_intrinsic_charge_e": 0.36, "atoms_Å": "Ge 0.000 0.000 0.000; H -0.814 -0.387 -1.250; H -0.534 1.006 1.141; H 1.479 -0.050 -0.443; C 0.427 4.109 0.915; C 0.820 2.740 0.415; O -0.336 1.961 0.164; H -0.206 4.616 0.186; H -0.125 4.032 1.853; H 1.315 4.720 1.088; H 1.396 2.810 -0.516; H 1.466 2.240 1.152"}}, "rates": {"method": "Transition-state theory for this one path, with no tunnelling or recrossing. It's capped where the step or its reverse would outrun the collisions of hard spheres 5 Å across. It's the forward rate alone, in the high-pressure limit, so a small molecule at a reactor's pressure can be far slower, and a surface far faster. The rates aren't checked against measurements, and an error of 10 kJ/mol changes one 8-fold at 300 °C. The methods share their entropies, whose error can be tenfold too, and isn't in the spread.", "200 °C": {"log10_of_the_rate_per_s": {"ωB97M-V": -12.5, "PBE0-D3(BJ)": -11.4, "r²SCAN-D4": -10.4, "ωB97M(2)": -12.9, "CCSD(T)": -12.4}, "spread_across_methods_in_powers_of_ten": 2.5, "in_ωB97M-V": {"set_by": "the saddle", "ΔH_kJ_per_mol": 233, "log10_of_the_prefactor_of_exp(−ΔH/RT)_per_s": 13.2}}, "300 °C": {"log10_of_the_rate_per_s": {"ωB97M-V": -7.9, "PBE0-D3(BJ)": -7.0, "r²SCAN-D4": -6.2, "ωB97M(2)": -8.3, "CCSD(T)": -7.9}, "spread_across_methods_in_powers_of_ten": 2.1, "in_ωB97M-V": {"set_by": "the saddle", "ΔH_kJ_per_mol": 233, "log10_of_the_prefactor_of_exp(−ΔH/RT)_per_s": 13.3}}, "400 °C": {"log10_of_the_rate_per_s": {"ωB97M-V": -4.7, "PBE0-D3(BJ)": -3.9, "r²SCAN-D4": -3.2, "ωB97M(2)": -5.0, "CCSD(T)": -4.6}, "spread_across_methods_in_powers_of_ten": 1.8, "in_ωB97M-V": {"set_by": "the saddle", "ΔH_kJ_per_mol": 232, "log10_of_the_prefactor_of_exp(−ΔH/RT)_per_s": 13.3}}}, "species": [{"species": "GeH3(OEt)", "name": "ethoxygermane", "formula": "C2H8GeO", "spin": "singlet", "starts_relaxed": {"by the learned potential": 24, "by DFT, until clearly higher": 3}, "in_PBE0-D3(BJ)": {"bonds_to_the_centre": [{"ligand": "H", "count": 1, "distances_Å": {"Ge–H": 1.522}, "bond_order": 0.96, "relaxed_force_constant_N_per_m": 278, "ligand's_intrinsic_charge_e": -0.08}, {"ligand": "H", "count": 2, "distances_Å": {"Ge–H": 1.533}, "bond_order": 0.93, "relaxed_force_constant_N_per_m": 263, "ligand's_intrinsic_charge_e": -0.12}, {"ligand": "OEt", "count": 1, "distances_Å": {"Ge–O": 1.775}, "bond_order": 0.79, "relaxed_force_constant_N_per_m": 383, "ligand's_intrinsic_charge_e": -0.44}], "angles_degrees": {"H–Ge–H": [110, 112], "H–Ge–O": [105, 109]}, "centre's_charge_e": {"intrinsic": 0.75, "Bader": 1.68}, "dipole_moment_D": 1.07, "highest_filled_level_eV": -7.69, "orbital_gap_eV": 7.48, "zero_point_energy_kJ_per_mol": 245.4, "entropy_at_298_K_J_per_mol_K": 335, "strongest_harmonic_infrared_bands_[cm⁻¹,km/mol]": [[626, 80], [847, 193], [1144, 117], [2128, 222], [2188, 101]], "atoms_Å": "Ge 0.000 0.000 0.000; H -1.311 -0.507 -0.583; H 0.305 -0.622 1.368; H 1.180 -0.226 -0.953; C 0.398 3.931 0.895; C 0.819 2.488 0.773; O -0.243 1.746 0.211; H 0.154 4.341 -0.086; H -0.485 4.017 1.531; H 1.201 4.529 1.332; H 1.717 2.411 0.143; H 1.085 2.090 1.763"}}, {"species": "GeH2", "name": "germylene", "formula": "H2Ge", "spin": "singlet", "spins_tried": ["singlet", "triplet"], "starts_relaxed": {"by the learned potential": 18, "by DFT, until clearly higher": 6}, "in_PBE0-D3(BJ)": {"bonds_to_the_centre": [{"ligand": "H", "count": 2, "distances_Å": {"Ge–H": 1.589}, "bond_order": 0.99, "relaxed_force_constant_N_per_m": 214, "ligand's_intrinsic_charge_e": -0.1}], "angles_degrees": {"H–Ge–H": [91]}, "centre's_charge_e": {"intrinsic": 0.2, "Bader": 0.81}, "dipole_moment_D": 0.24, "highest_filled_level_eV": -6.96, "orbital_gap_eV": 3.93, "zero_point_energy_kJ_per_mol": 28.4, "entropy_at_298_K_J_per_mol_K": 220, "strongest_harmonic_infrared_bands_[cm⁻¹,km/mol]": [[932, 56], [1906, 318], [1917, 357]], "atoms_Å": "Ge 0.000 0.000 0.000; H 1.074 0.072 -1.170; H 0.936 -0.985 0.825"}}, {"species": "EtOH", "name": "ethanol", "formula": "C2H6O", "smiles": "CCO", "spin": "singlet"}], "run_times": ["search over shapes, conformers and spins, with the learned potential OrbMol-v2, 3 runs (3 to 12 atoms): 16 to 52 s each on 4 vCPUs (AMD EPYC).", "PBE0-D3(BJ) relaxations and vibrations, in the DFT code, 3 runs (3 to 12 atoms): 13 to 188 s each on 4 vCPUs (AMD EPYC).", "single points in four functionals, with PBE0's charges and bond orders, in the DFT code, 4 runs (3 to 12 atoms): 13 to 103 s each on 4 vCPUs (AMD EPYC).", "CCSD(T) in a triple-zeta basis, and MP2 in a quadruple-zeta one, in the DFT code, 2 runs (12 atoms): 35 to 38 s each on 16 vCPUs (AMD EPYC).", "CCSD(T) in a triple-zeta basis, and MP2 in a quadruple-zeta one, in the DFT code (3 atoms): 5 s on 4 vCPUs (AMD EPYC).", "CCSD(T) in a triple-zeta basis, and MP2 in a quadruple-zeta one, in the DFT code (9 atoms): 7 s on 8 vCPUs (AMD EPYC).", "search for the saddle point, with the learned potential OrbMol-v2 (12 atoms): 199 s on 4 vCPUs (AMD EPYC).", "PBE0-D3(BJ) saddle search and vibrations, in the DFT code (12 atoms): 301 s on 4 vCPUs (AMD EPYC)."]}